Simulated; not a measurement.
{"formula": "Rb4Ac3PuO8", "space_group": "R-3m", "property": "relaxed structure and formation energy", "method": {"name": "r²SCAN", "program": "dft", "known_error": "On compounds of Pa to Cm in our tests, with or without rVV10, it missed over 50 measured formation enthalpies by 0.07 to 0.08 eV per atom and 147 volumes by 2.2% on average."}, "notes": ["A learned potential took the relaxation's first steps, and DFT finished it. No distortion of lower symmetry was looked for, except any that an order of spins or orbitals brings, so the crystal may be unstable against one.", "The values with spin–orbit coupling rest on a further run, with no atom moved and the spins started along c. All the others leave it out. With Pa to Cm we haven't tested the coupling's effect on the formation energy against measurement, and it can differ much between functionals and between programs.", "The hull is built from a list of measured and predicted phases of these elements, in the same method. Most of those were relaxed by a learned potential and then loosely by DFT, which in a few left the potential's cell as it was.", "In our tests the cohesive energies of Th to Cm missed by up to 1 eV per atom.", "The density takes Pu's mass number as 244.", "A label such as Rb1 counts that element's sites, in the structure's order.", "The formation energy is relative to bcc Rb, fcc Ac, distorted δ-Pu (not its usual form, antiferromagnetic in r²SCAN, unlike the real metal) and O₂ molecules.", "Our list of phases has no other structure of this formula, so none was compared.", "A partly filled 5f shell has several states in r²SCAN, and a calculation can end in one that is up to 0.1 eV per atom above the lowest, with another gap and another ranking of the magnetic orders.", "The moments on plutonium are the spins alone, without the orbital moment, which opposes the spin and is usually as large or larger. The real moments on plutonium, and their order, may be quite different, or they may vanish. With five 5f electrons plutonium's real moment is about 1 μB at most, and with six it is zero, so a larger spin here doesn't mean a larger real moment.", "Actinium and plutonium have no stable isotopes, so this crystal is radioactive.", "With spin–orbit coupling a gap in r²SCAN is usually too narrow, so it needn't be nearer the real one than the gap without.", "r²SCAN can choose the wrong magnetic order, or give one to a crystal that really has none."], "caution": "Some of these results are doubtful; see the notes after them.", "structure": {"cell": {"a": 7.626, "c": 19.69}, "sites": [["Rb", "3a", 0, 0, 0], ["Rb", "9e", 0.5, 0, 0], ["Ac", "9d", 0.5, 0, 0.5], ["Pu", "3b", 0, 0, 0.5], ["O", "6c", 0, 0, 0.2294], ["O", "18h", 0.1603, 0.8397, 0.5612]], "relaxed_in": "r²SCAN", "before_relaxation": {"source": "a calculated one from the Alexandria database", "space_group": "R-3m", "cell": {"a": 7.653, "c": 19.919}, "sites": [["Rb", "3a", 0, 0, 0], ["Rb", "9e", 0.5, 0, 0], ["Ac", "9d", 0.5, 0, 0.5], ["Pu", "3b", 0, 0, 0.5], ["O", "6c", 0, 0, 0.2286], ["O", "18h", 0.159, 0.841, 0.5604]]}}, "values": {"formation_energy_eV_per_atom": -2.717, "energy_above_hull_meV_per_atom": 23, "cohesive_energy_eV_per_atom": 5.19, "band_gap_eV": 0.81, "density_g_per_cm3": 7.01, "volume_Å3_per_atom": 20.66, "magnetic_order": "ferromagnetic", "kind_of_order_is_decided_in_this_method": false, "net_moment_μB_per_formula_unit": 5.0, "formation_energy_with_spin_orbit_eV_per_atom": -2.711, "band_gap_with_spin_orbit_eV": 0.6, "dimensions_of_bonding": 3, "is_polar": false, "nearest_neighbours_Å": {"Pu–O": 2.44, "Ac–O": 2.52, "Rb–O": 3.0}, "neighbours": {"Rb1": "6 O at 3.09 Å [RbO₆ octahedron, angles 80 to 100°]", "Rb2": "6 O (4 at 3.00 and 2 at 3.01 Å) [RbO₆ octahedron, angles 75 to 105°]", "Ac": "6 O (2 at 2.52 and 4 at 2.55 Å) [AcO₆ octahedron, angles 78 to 102°]", "Pu": "6 O at 2.44 Å [PuO₆ octahedron, angles 82 to 98°]", "O1": "3 Ac at 2.52 Å and 3 Rb at 3.01 Å", "O2": "1 Pu at 2.44 Å, 2 Ac at 2.55 Å and 3 Rb (2 at 3.00 and 1 at 3.09 Å)"}, "shortest_distances_of_other_pairs_Å": {"Rb–Rb": 3.81, "Ac–Ac": 3.81, "Ac–Pu": 3.81, "Rb–Ac": 3.95, "Rb–Pu": 3.95}, "lowest_mixture_of_other_formulas": [{"formula": "Rb2PuO3", "space_group": "C2/m", "share_of_atoms": 0.375, "formation_energy_eV_per_atom": -2.475, "structure_is_by_analogy": true}, {"formula": "Ac2O3", "space_group": "P-3m1", "share_of_atoms": 0.312, "formation_energy_eV_per_atom": -3.6, "structure_is_from": "the Materials Project"}, {"formula": "RbAcO2", "space_group": "R-3m", "share_of_atoms": 0.25, "formation_energy_eV_per_atom": -2.748, "structure_is_by_analogy": true}, {"formula": "Rb", "share_of_atoms": 0.062}], "energy_above_that_mixture_meV_per_atom": 23}, "notes_on_the_results": {"notes": ["Through its 6 O, Ac shares edges with 4 Ac and 2 Pu. Through its 6 O, Pu shares edges with 6 Ac. That count leaves out Rb.", "The magnetic order is undecided, since the lowest states are too close to rank with confidence. The spins lie 7.6 Å or more apart and hardly couple, so they would be paramagnetic at all but the lowest temperatures.", "A distortion to a lower symmetry shifts atoms by up to 0.01 Å, which is averaged out in the structure that is given. Before that averaging, Pu has 6 O (4 at 2.43 and 2 at 2.45 Å).", "Whether the band gap is direct is left open, since the calculated cell is nearly 4 copies of a smaller one, whose bands it folds together. r²SCAN puts the filled 5f levels of plutonium too high and the empty ones too low, so the real gap may be much wider than r²SCAN's, as it was by 1.5 to 2 eV in our tests of three dioxides.", "Spin–orbit coupling changes the gap by at most a third, and on average narrows the direct gaps by under a third of the least one, so the bands are taken not to be inverted by it."]}, "run_times": {"relaxation_and_ground_state": ["The learned potential PET-OMat, first guess at the structure, which DFT may not use (16 atoms): 10 s on 4 vCPUs (AMD EPYC).", "r²SCAN single point, 4 runs (16 atoms, spin-polarised): from 15 s (3×3×3 k-mesh) to 23 s (98 k-points, light settings) on 4 vCPUs (AMD EPYC), summing to 79 s.", "r²SCAN single point, 15 runs (spin-polarised): from 10 s (16 atoms, 4×4×4 k-mesh, light settings) to 58 s (32 atoms, 32 k-points, light settings) on 16 vCPUs, summing to 7.4 min.", "r²SCAN relaxation, 3 runs (spin-polarised): from 87 s (16 atoms, 5×5×5 k-mesh, 7 steps) to 3.0 min (32 atoms, 30 k-points, 5 steps) on 16 vCPUs, summing to 6.8 min.", "r²SCAN single point with band energies, 3 runs (16 atoms, spin-polarised): from 16 s (48 k-points, bands at 12 k-points) to 2.2 min (5×5×5 k-mesh, bands at 134 k-points) on 16 vCPUs, summing to 3.0 min.", "r²SCAN+SOC single point with band energies, 2 runs (16 atoms, 48 k-points): 2.0 min (bands at 12 k-points) and 13 min (with a search for the band edges over many further k-points) on 16 vCPUs.", "Together these used 8.7 vCPU-hours."]}}